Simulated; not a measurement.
{"formula": "MnIn(BF4)2", "space_group": "P-3m1", "property": "magnetic ordering temperature, exchange couplings and magnons", "method": {"name": "r²SCAN+U (U = 1.7 eV on Mn) fit to collinear orders' energies, with a classical Monte Carlo", "program": "The DFT code and UppASD 6.0.2", "known_error": "On oxides and fluorides with a U it was mostly too low, and came within a quarter of the measured ordering temperature for 7 of 9 in our first test but only 1 of 11 in a second, where it gave 0.1 to 2 times the measured one, and it was far too high for a ferromagnetic iodide."}, "notes": ["These values belong to the calculated collinear order, which may well not be the real one, and another order would have others.", "The couplings are from the energies of collinear orders, with the relaxed crystal held. 6 runs were made, in cells of up to 24 atoms. The k-meshes have 45 to 75 points.", "They are fitted to E = −Σ J e·e over pairs of unit vectors, so a positive J favours parallel spins. There are 3 couplings, out to 8.6 Å, which take in those of longer bonds. They have as many terms as there are energies, so nothing tests the fit.", "The model leaves out anisotropy, which can hold a collinear order against a small gain.", "The Curie–Weiss temperature is much rougher than an ordering temperature, and can have the wrong sign where couplings compete.", "A coupling's neighbours are the number of such pairs that an atom of its first site has, on average.", "With the same couplings, quantum spins S would have mean-field and Curie–Weiss temperatures (S + 1)/S times as large as these classical ones.", "With a U the couplings and magnons may still be too strong. Classical spins order too low, which can hide that in the temperature.", "The remaining notes are on the crystal's structure and ground state.", "In our tests on five chlorides and bromides, the gap in r²SCAN with a U was up to 1.5 eV too narrow. We have tested no fluoride, whose gap may be several eV too narrow.", "r²SCAN+U can choose the wrong magnetic order, or give one to a crystal that really has none."], "caution": "Some of these results are doubtful; see the notes after them.", "values": {"neel_temperature_K": null, "mean_field_temperature_K": 289, "curie_weiss_temperature_K": 264, "model_keeps_the_order": false, "magnon_bandwidth_meV": null, "mean_spins_with_what_they_induce_μB": {"Mn": 4.0}, "chief_couplings": [{"pair": "Mn–Mn", "distance_Å": 5.95, "neighbours": 6, "spins": "67% opposed", "J_meV": -0.8}, {"pair": "Mn–Mn", "distance_Å": 6.27, "neighbours": 2, "spins": "parallel", "J_meV": 36.3}, {"pair": "Mn–Mn", "distance_Å": 8.64, "neighbours": 12, "spins": "67% opposed", "J_meV": 0.05}]}, "structure": {"cell": {"a": 5.949, "c": 6.267}, "sites": [["Mn", "1a", 0, 0, 0], ["In", "1b", 0, 0, 0.5], ["B", "2d", "1/3", "2/3", 0.206], ["F", "2d", "1/3", "2/3", 0.426], ["F", "6i", 0.2053, 0.7947, 0.1276]], "relaxed_in": "r²SCAN+U (U = 1.7 eV on Mn)", "starting_structure": "a calculated one from the Alexandria database"}, "ground_state": {"method": "r²SCAN+U", "program": "dft", "energy_above_hull_meV_per_atom": 179, "magnetic_order": "antiferromagnetic"}, "notes_on_the_results": {"notes": ["All of one atom's couplings add up to: Mn +74.0 meV. In such a sum each counts as positive where it favours this order. In the model, parallel spins lie 2.8 meV per spin above this order, with the structure held.", "Cooled in UppASD, the model ends in a spiral or canted state, 0.35 meV per spin below this order. That gain is 0.9% of the cooled state's energy. In that state the Mn–Mn pairs at 5.95 Å that are parallel in this order have a mean cosine of −0.50, and the Mn–Mn pairs at 5.95 Å that are opposed in this order have a mean cosine of −0.50.", "In a classical Monte Carlo (UppASD) the cooled state orders at 54 K, against 289 K in mean field. Since that state isn't the collinear order that was calculated, only the mean-field figure, which is nearly the same for both, is given as a value. Its couplings of over a twentieth of the strongest join the spins only into chains. The Monte Carlo's figure then rests on what little holds the order together, and on the shape of the sample that was simulated, so it isn't given as a value. Whether and where the real crystal orders would also depend on quantum fluctuations and on the anisotropy, which is left out."]}, "run_times": {"this_property": ["r²SCAN+U single point, 6 runs (24 atoms, spin-polarised): from 10 s (75 k-points) to 18 s (45 k-points) on 16 vCPUs (AMD EPYC), summing to 76 s.", "UppASD, classical Heisenberg Monte Carlo temperature scan with the model's ground state (2 spins and 20 couplings per cell, supercells of some thousands of spins): 32 s on 16 vCPUs (AMD EPYC).", "Together these used 29 vCPU-minutes."]}}